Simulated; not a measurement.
{"formula": "YAm4N5", "space_group": "I4/m", "property": "Bader charges", "method": {"name": "r²SCAN, with Bader's analysis of the density", "program": "our DFT code", "known_error": "In our tests on over 100 crystals, our DFT code's and VASP's mean charges of an element differed by 0.01 e in the median, and by about 0.3 e at most, in perchlorates, where our DFT code's match a calculation with all the electrons."}, "notes": ["Sites are numbered by element in the order of the structure's list, and are given only where an element's atoms differ by 0.05 e or more.", "A Bader charge is not an oxidation state: in a salt it's usually smaller, and in an alloy it also counts how the atoms share the space.", "Our own script averages the atoms' charges, and gives any maximum of the density on a bond between two like atoms of a non-metal or metalloid to those atoms.", "Electrons between the atoms, as in an electride, count as an atom's unless the density has a maximum there.", "The values leave out spin–orbit coupling.", "The remaining notes are on the crystal's structure and ground state.", "Nearly all the compounds of Am from which the hull is built are copies of like elements' compounds, so a missing competing phase is likelier than usual.", "A partly filled 5f shell has several states in r²SCAN, and a calculation can end in one that is up to 0.1 eV per atom above the lowest, with another gap and another ranking of the magnetic orders. In our tests, r²SCAN's volumes for metals with moments on americium ran from 4 to 15% too large. In our tests against measurement, r²SCAN bound trivalent americium too weakly, by about 0.8 eV for each Am atom, and tetravalent by 0.4. So it can make americium divalent where it really isn't.", "The ground state's moments on americium are the spins alone, without the orbital moments that spin–orbit coupling brings. In trivalent americium, the usual kind, the orbital moment cancels the spin, so americium may really have no moment.", "DFT can miss strong correlation in the 5f bands of americium, so the real states at the Fermi level may be quite different.", "r²SCAN can give a metal moments that are too large, or that the real one lacks, and can choose the wrong order."], "caution": "The crystal's structure or ground state is in some doubt; see the notes after the results.", "structure": {"cell": {"a": 7.871, "c": 4.98}, "sites": [["Y", "2a", 0, 0, 0], ["Am", "8h", 0.2003, 0.4004, 0], ["N", "2b", 0, 0, 0.5], ["N", "8h", 0.1006, 0.7013, 0]], "relaxed_in": "r²SCAN", "starting_structure": "a guess, made by putting other elements into another crystal's structure, with its cell estimated from like compounds, by learned potentials and a fit to DFT's volumes"}, "values": {"mean_charges_e": {"Y": 1.94, "Am": 1.64, "N": -1.7}, "charges_of_unlike_sites_e": {"N1": -1.74, "N2": -1.69}, "mean_basin_volumes_Å3": {"Y": 13.4, "Am": 17.9, "N": 13.9}}, "ground_state": {"method": "r²SCAN", "program": "our DFT code", "energy_above_hull_meV_per_atom": 18, "magnetic_order": "ferromagnetic"}, "notes_on_the_results": {"notes": ["The remaining notes are on the crystal's structure and ground state.", "Spin–orbit coupling takes the ground state's density of states at the Fermi level from 0.81 to 1.12 per eV per atom. So large a change may come from a sharp peak, and is then unreliable."]}, "run_times": {"this_property": ["Our DFT code, r²SCAN single point with Bader charges (10 atoms, 640 k-points, spin-polarised): 48 s on 16 vCPUs (Intel Xeon)."]}}